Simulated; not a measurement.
{"formula": "CdI2", "space_group": "R-3m", "property": "one free layer's structure and bands, and the energy to peel it off the crystal", "method": {"name": "r²SCAN+rVV10, with HSE06 for the gap that is marked so", "program": "dft", "known_error": "In our tests its exfoliation energies lay within the wide scatter of measurements for three crystals and 35% under the one measurement for a fourth, the gaps of 11 monolayers were on average a fifth narrower than tunnelling spectra give on a substrate (which itself narrows them), and the ionisation energies of three dichalcogenides were within 0.15 eV of the usual values on a substrate, so that with the narrow gaps their affinities came out 0.4 to 0.6 eV too large, while wide-gap BN's ionisation energy was 1.5 eV too small. Those tests were all without HSE06."}, "notes": ["The layer's other figures leave out spin–orbit coupling.", "The shortest contact between the crystal's layers is I–I.", "The layer was relaxed with about 14 Å of vacuum between its images, keeping its symmetry, and wasn't tested for distortions or unstable vibrations. Its cell is converged to about 0.3% by its stress, with any steps made between relaxations in fixed cells.", "The space group and the ground state are the bulk crystal's, as are the sizes of the errors in the later notes, though their warnings about the method hold for the layer too.", "The remaining notes are on the crystal's structure and ground state.", "The gap of a halide in r²SCAN+rVV10 is typically 25 to 35% too narrow, by our tests.", "With spin–orbit coupling a gap in r²SCAN+rVV10 is usually too narrow, so it needn't be nearer the real one than the gap without."], "caution": "Some of these results are doubtful; see the notes after them.", "structure": {"free_layer": {"layer_group_in_its_standard_setting": "p-3m1", "cell": {"a": 4.246, "b": 4.246, "gamma": 120.0}, "columns": ["element", "x", "y", "height_Å"], "atoms": [["Cd", 0.0, 0.0, 0.0], ["I", 0.6667, 0.3333, -1.72], ["I", 0.3333, 0.6667, 1.72]], "relaxed_in": "r²SCAN+rVV10"}, "bulk_crystal": {"cell": {"a": 4.246, "c": 62.05}, "sites": [["Cd", "3a", 0, 0, 0], ["Cd", "6c", 0, 0, 0.4444], ["I", "6c", 0, 0, 0.1388], ["I", "6c", 0, 0, 0.2499], ["I", "6c", 0, 0, 0.3611]], "relaxed_in": "r²SCAN+rVV10", "starting_structure": "a calculated one from the Materials Project"}}, "values": {"exfoliation_energy_meV_per_Å2": 12.6, "exfoliation_energy_meV_per_atom": 66, "layer_band_gap_eV": 2.91, "layer_gap_is_direct": false, "layer_least_direct_gap_eV": 3.13, "layer_valence_top_at": "a point 0.2 of the way from Γ to M", "layer_conduction_bottom_at": "M", "layer_band_gap_hse06_eV": 3.45, "layer_band_gap_with_spin_orbit_eV": 2.6, "layer_ionisation_energy_eV": 6.64, "layer_electron_affinity_eV": 3.72, "layer_magnetic_order": "none", "layer_thickness_between_outermost_nuclei_Å": 3.44, "layer_strain_when_freed_percent": 0.0, "layer_spacing_in_the_crystal_Å": 6.89, "shortest_contact_between_layers_Å": 4.24}, "ground_state": {"method": "r²SCAN+rVV10", "program": "dft", "energy_above_hull_meV_per_atom": 0, "magnetic_order": "none"}, "notes_on_the_results": {"notes": ["Where the edges lie is less sure than the gap, since other valleys may come close.", "In HSE06, by the DFT code, at the same positions and without spin–orbit coupling, the layer's gap is 3.45 eV, indirect by 0.23 eV. The crystal's gap in HSE06 is 3.25 eV.", "In the DFT code's r²SCAN+rVV10, the layer's gap is 2.60 eV with spin–orbit coupling and 2.91 eV without."]}, "run_times": {"this_property": ["r²SCAN+rVV10 single point, 6 runs: from 5 s (3 atoms, 36 k-points, cell with vacuum) to 20 s (9 atoms, 72 k-points) on 4 vCPUs (AMD EPYC), summing to 70 s.", "r²SCAN+rVV10 single point, 2 runs (9 atoms, 72 k-points): 10 to 12 s each on 16 vCPUs (AMD EPYC).", "r²SCAN+rVV10 relaxation in a fixed cell, 2 runs (3 atoms, 36 k-points, cell with vacuum, 2 steps): 6 to 7 s each on 4 vCPUs (AMD EPYC).", "r²SCAN+rVV10 single point with band energies, 6 runs (3 atoms, 36 k-points, cell with vacuum): from 7 s (bands at 12 k-points) to 12 s (bands at 43 k-points) on 4 vCPUs (AMD EPYC), summing to 61 s.", "HSE06 single point with band energies, 2 runs (bands at 3 k-points): 11 s (3 atoms, 36 k-points, cell with vacuum) and 32 s (9 atoms, 49 k-points) on 16 vCPUs (AMD EPYC).", "r²SCAN+rVV10+SOC single point with band energies (3 atoms, 36 k-points, bands at 10 k-points, cell with vacuum): 13 s on 4 vCPUs (AMD EPYC).", "r²SCAN+rVV10+SOC single point with band energies (3 atoms, 36 k-points, with a search for the band edges over many further k-points, cell with vacuum): 6 s on 16 vCPUs (AMD EPYC).", "Together these used 29 vCPU-minutes."]}}